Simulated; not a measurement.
{"formula": "RhAu2Zn", "space_group": "P4/mmm", "property": "relaxed structure and formation energy", "method": {"name": "r²SCAN", "program": "our DFT code", "known_error": "On alloys and other crystals with few anions or none in our tests, it missed measured formation enthalpies by 0.05 eV per atom and volumes by 1.5% on average. Its competing phases and elements may have used any of our builds. Put on one zero, their energies agreed within 0.13 meV per atom in nine of ten, but about one magnetic run in fifty ended in another state."}, "notes": ["A learned potential took the relaxation's first steps, and DFT finished it. No distortion of lower symmetry was looked for, except any that an order of spins or orbitals brings, so the crystal may be unstable against one.", "The values with spin–orbit coupling rest on a further run, with no atom moved. All the others leave it out. In our tests on six compounds, our DFT code and VASP differed by 0.01 eV per atom on average in the coupling's effect on the formation energy.", "The hull is built from a list of measured and predicted phases of these elements, in the same method. Most of those were relaxed by a learned potential and then loosely by DFT, which in a few left the potential's cell as it was.", "In our tests the cohesive energies of 22 transition metals missed by 0.4 eV per atom on average, and a compound carries its elements' errors in proportion.", "The states at the Fermi level are averaged over about 0.1 eV.", "The formation energy is relative to fcc Rh, fcc Au and hcp Zn.", "Our list of phases has no other structure of this formula, so none was compared."], "values": {"formation_energy_eV_per_atom": -0.147, "energy_above_hull_meV_per_atom": 74, "cohesive_energy_eV_per_atom": 3.59, "band_gap_eV": 0.0, "states_at_fermi_level_per_eV_per_atom": 0.51, "unenhanced_sommerfeld_coefficient_mJ_per_K2_per_mol_of_atoms": 1.2, "density_g_per_cm3": 15.02, "volume_Å3_per_atom": 15.54, "magnetic_order": "none", "formation_energy_with_spin_orbit_eV_per_atom": -0.163, "band_gap_with_spin_orbit_eV": 0.0, "states_at_fermi_level_with_spin_orbit_per_eV_per_atom": 0.52, "dimensions_of_bonding": 3, "is_polar": false, "nearest_neighbours_Å": {"Au–Au": 2.77, "Rh–Zn": 2.77}, "neighbours": {"Rh": "4 Zn at 2.77 Å and 8 Au at 2.82 Å [cuboctahedron]", "Au": "4 Au at 2.77 Å, 4 Rh at 2.82 Å and 4 Zn at 2.82 Å [cuboctahedron]", "Zn": "4 Rh at 2.77 Å and 8 Au at 2.82 Å [cuboctahedron]"}, "shortest_distances_of_other_pairs_Å": {"Rh–Rh": 3.91, "Zn–Zn": 3.91}, "lowest_mixture_of_other_formulas": [{"formula": "Rh5AuZn6", "space_group": "Immm", "share_of_atoms": 0.5, "formation_energy_eV_per_atom": -0.444, "structure_is_from": "Alexandria"}, {"formula": "Au", "share_of_atoms": 0.458}, {"formula": "Rh", "share_of_atoms": 0.042}], "energy_above_that_mixture_meV_per_atom": 74}, "structure": {"cell": {"a": 3.914, "c": 4.058}, "sites": [["Rh", "1a", 0, 0, 0], ["Au", "2e", 0, 0.5, 0.5], ["Zn", "1c", 0.5, 0.5, 0]], "relaxed_in": "r²SCAN", "before_relaxation": {"source": "a calculated one from the Alexandria database", "space_group": "P4/mmm", "cell": {"a": 3.943, "c": 4.136}, "sites": [["Rh", "1a", 0, 0, 0], ["Au", "2e", 0, 0.5, 0.5], ["Zn", "1c", 0.5, 0.5, 0]]}}, "notes_on_the_results": {"notes": ["No lower state came from starting with parallel or opposed spins."]}, "run_times": {"relaxation_and_ground_state": ["The learned potential PET-MAD, first guess at the structure, which DFT may not use (4 atoms): 12 s on 4 vCPUs (AMD EPYC).", "Our DFT code, r²SCAN single point, 11 runs: from 3 s (4 atoms, 490 k-points, light settings) to 19 s (8 atoms, 250 k-points, spin-polarised, light settings) on 4 vCPUs, summing to 93 s.", "Our DFT code, r²SCAN relaxation (4 atoms, 588 k-points, 4 steps): 11 s on 4 vCPUs (Intel Xeon).", "Our DFT code, r²SCAN relaxation (4 atoms, 3,168 k-points, 6 steps): 6 s on 16 vCPUs (AMD EPYC).", "Our DFT code, r²SCAN single point with band energies (4 atoms, 686 k-points, bands at 307 k-points): 6 s on 4 vCPUs (AMD EPYC).", "Our DFT code, r²SCAN single point with density of states (4 atoms, 2,662 k-points): 30 s on 4 vCPUs (Intel Xeon).", "Our DFT code, r²SCAN+SOC single point with density of states (4 atoms, 2,662 k-points): 12 s on 16 vCPUs (AMD EPYC).", "Together these used 15 vCPU-minutes."]}}